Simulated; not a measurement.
{"film": "amorphous In₂O₃", "defect": "an oxygen vacancy", "method": "Plane-wave PAW DFT in VASP 6.6.1, with the potentials In_d, Ga_d_GW, Zn, O and H, at 450 eV, in a periodic amorphous cell of about 72 metal atoms, made self-consistent at the one k-point (¼, ¼, ¼). Each run begins with a rough one in PBEsol, which in a charged cell gives a BRMIX warning, as it starts from neutral atoms. Every run is a single point at a structure that r²SCAN relaxed in our DFT code, in a cell that a learned potential had quenched. A defect's structure is a minimum from a search about one site. It needn't be the lowest there, nor its charge the stable one. The cell has one defect for about 100 O, and a uniform background cancels any charge. Its O are matched to the perfect film's by the least movement, which also names any vacant site, and a distance from the defect is from the nearest of that site and its H. r²SCAN and LAK are meta-GGAs, and HSE06 is a screened hybrid. A shift is a core electron's binding energy, as XPS sees it, less its element's mean in the perfect cell. An initial-state shift has no hole, and is that of the depth of r²SCAN's 1s level, for the metals too. A shift with the hole comes from the cost in total energy of taking an electron from one atom's O 1s, In 3d, Ga 2p or Zn 2p shell and out of the cell, while the valence electrons relax, without spin, and the atoms and the other core electrons are held. That cost less the 1s level's depth is set against its mean over eight O, or two atoms of that metal, drawn at random from the perfect cell, and the difference is added to the initial-state shift. A defect's cell is aligned with the perfect one on the levels of the half of the atoms that lie furthest from the defect. The atoms described are any hydroxyl's O, the nearest metal to any H on metal and, where electrons are trapped, the nearby metal or pair of metals whose spheres gain most s electrons in r²SCAN. Beside an H, those must also match the metals that hold the electrons in our DFT code. If that leaves no O or no metal, the most changed one is added, which is that within 4 Å whose 1s level the defect moves most, up or down. In, Ga and Zn count as bonded to O within 2.65, 2.35 and 2.5 Å, and to H within 2.45, 2.2 and 2.25, and H to O within 1.3.", "film's_making": "The film is modelled by 7 cubic, periodic and stoichiometric cells of 180 atoms, with no surface and no hydrogen of their own. A learned potential cooled each from a melt, at 30 K/ps from 1,900 to 700 K, at no pressure. Most compositions were cooled more slowly, but those like this one then tend to crystallise. 5 more of this film's cells were dropped for beginning to crystallise. r²SCAN relaxed the cells to zero pressure, though a cube keeps a shear stress of about 1 GPa, and aged them: it put a vacancy (neutral, and +2) or a proton at each O, or a hydride beside each metal atom, relaxed, undid that and relaxed again, and kept any form that was over 0.04 eV lower with no O–O or metal–metal bond. A wider search can still find lower ones. A sputtered or ALD film isn't made so, and its structure may differ.", "known_errors": "An initial-state shift can have the wrong sign beside a defect: in our first 450 or so defects, r²SCAN's hole added 0.4 to 1.0 eV at a hydroxyl, and took 0.3 to 1.0 eV from a metal with trapped electrons, 0.2 ± 0.1 from a hydride's metal and 0.1 ± 0.2 from an O beside a vacancy. Beside a charged defect that was alone, with no free carriers, the shifts would be roughly 0.2 eV higher for each positive charge and lower for each negative one, which can be 100% of them, and that isn't added. The few drawn atoms leave the zero of the shifts with a hole unsure by about 0.04 eV, or 8% of a shift of 0.5 eV. In five defects' cells, a cutoff of 600 eV or four k-points moved r²SCAN's shifts by at most 0.01 eV, or 2% of their mean size. Between gases, such shifts were within about 5% of those of PySCF with all electrons, though each metal had only two or three gases. No larger cell was tried, and no second code has repeated a film.", "lab_check": "Against hydroxyls' measured O 1s shifts in eight crystalline hydroxides and oxyhydroxides, r²SCAN's were 14% (0.16 eV) off on average, mostly too small, which passes our bar of 25%. LAK's and HSE06's were 12% off. In amorphous InGaZnO₄, ZnGa₂O₄ and ZnAl₂O₄, seven separations of O 1s from a metal's line, less the same in that metal's own oxide, were 92% (0.23 eV) off in r²SCAN, which misses that bar, though the sources themselves scatter by 0.1 to 0.3 eV. The shifts of metal–metal bonds in GaSe and InSe had the right sign and were 33% too small, but are too few for a test. No shift at a vacancy or a hydride was checked.", "series": "XPS shifts: oxygen vacancies in amorphous In₂O₃", "cell": {"name": "cell 2, site 110", "atoms_with_no_defect": "In72 O108", "side_Å": 13.55, "film's_density_g/cm³": 6.77}, "charge": "+2", "metals_about_the_vacant_site_in_the_perfect_film": "In3", "atoms_within_4_Å_of_the_defect_or_described_below,_by_their_numbers_in_this_cell,_xyz_in_Å": "the vacant site: 0.00 0.00 0.00; O 156: 0.55 1.18 -1.55; In 51: 1.27 0.76 1.55; In 15: -0.14 -0.69 -2.44; O 122: 1.62 -1.37 1.97; O 132: -2.93 -0.24 0.45; O 177: -0.28 0.44 3.00; O 163: 2.64 1.70 0.16; O 105: -1.54 -2.13 -1.76; O 100: -1.87 0.66 -2.59; O 77: -1.32 -2.23 2.03; In 54: -1.38 -3.04 0.15; O 164: 0.61 -3.27 -0.30; In 67: -1.08 2.58 -1.87; In 34: -2.36 0.21 2.61; O 98: 0.94 2.92 1.83; O 79: -2.49 2.38 1.70; In 60: -3.21 -0.86 -1.96; O 162: -0.32 3.94 -0.48; In 53: 1.75 3.58 -0.17", "about_this_form": ["The film doesn't go back once this defect is undone, so its changes include a lasting rearrangement."], "atoms": [{"line": "O 1s of atom 177", "is": "the most changed O within 4 Å", "neighbours_(and_how_many_O_each_metal_has)": "In at 2.13 Å (6 O), In at 2.15 Å (5 O), In at 2.18 Å (6 O), In at 2.43 Å (5 O)", "from_the_defect_Å": 3.04, "in_the_perfect_film": "In at 2.18 Å (7 O), In at 2.18 Å (6 O), In at 2.26 Å (5 O), In at 2.28 Å (6 O)", "moved_from_there_Å": 0.26, "initial-state_shift_in_r²SCAN_eV": 0.53, "of_which_the_change_from_the_perfect_film_eV": 0.71, "shift_with_the_hole_eV": {"r²SCAN": 0.35, "LAK": 0.35, "HSE06": 0.37}}, {"line": "In 3d of atom 51", "is": "the most changed metal within 4 Å", "neighbours": "O at 2.14, 2.15, 2.17, 2.20 and 2.20 Å; nearest metal In at 3.12 Å", "from_the_defect_Å": 2.14, "in_the_perfect_film": "O at 2.03, 2.15, 2.21, 2.26, 2.28 and 2.32 Å; nearest metal In at 3.20 Å", "moved_from_there_Å": 0.15, "initial-state_shift_in_r²SCAN_eV": 0.85, "of_which_the_change_from_the_perfect_film_eV": 0.85, "shift_with_the_hole_eV": {"r²SCAN": 0.68, "LAK": 0.71, "HSE06": 0.77}}], "other_atoms_within_4_Å": {"columns": "the atom (and its neighbours), its distance from the defect in Å, its initial-state shift in r²SCAN, and the change in that from the perfect film, in eV", "rows": ["O 156 (In3, was In4) 2.03 0.30 0.24", "In 15 (5 O) 2.54 0.84 0.67", "O 122 (In4) 2.89 0.42 0.46", "O 132 (In4, was In5) 2.97 0.49 0.22", "O 163 (In4) 3.15 0.44 0.47", "O 105 (In3, was In4) 3.16 0.61 0.27", "O 100 (In4) 3.27 -0.29 -0.25", "O 77 (In3, was In4) 3.29 0.00 -0.10", "In 54 (4 O, was 5 O) 3.34 0.24 0.42", "O 164 (In3) 3.34 0.01 0.56", "In 67 (5 O) 3.37 0.09 -0.01", "In 34 (6 O, was 7 O) 3.52 0.23 0.22", "O 98 (In4) 3.57 0.35 0.04", "O 79 (In4) 3.84 0.22 0.27", "In 60 (6 O) 3.86 -0.54 -0.09", "O 162 (In3, was In4) 3.98 0.13 -0.01", "In 53 (5 O, was 6 O) 3.99 -0.09 0.08"]}, "initial-state_shifts_in_r²SCAN_of_the_cell's_107_O": {"mean_change_from_the_perfect_film_of_the_12_within_4_Å_eV": 0.24, "greatest_eV": {"here": 0.96, "at_the_same_sites_in_the_perfect_film": 0.89}, "number_over_+0.8_eV": {"here": 3, "at_the_same_sites_in_the_perfect_film": 2}}, "rough_addition_to_the_shifts_beside_the_defect_if_it_were_alone,_with_no_background_or_free_carriers,_as_a_point_charge_in_the_film's_calculated_static_permittivity_eV": 0.31, "mean_seconds_for_one_hole_on_16_vCPUs,_with_the_last_two_starting_from_r²SCAN's_orbitals": {"the start in PBEsol": 226, "r²SCAN": 328, "LAK": 464, "HSE06": 1812}, "run_times": ["r²SCAN ground state, with core levels and field gradients, in VASP, 2 runs (179 to 180 atoms): 587 to 688 s each on 16 vCPUs (AMD EPYC).", "single points with a core hole in r²SCAN, then LAK, then HSE06, in VASP, 2 runs (179 atoms): 2,695 to 2,968 s each on 16 vCPUs (AMD EPYC).", "LAK ground state, with core levels and field gradients, in VASP (179 atoms): 772 s on 16 vCPUs (AMD EPYC).", "HSE06 ground state, with core levels and field gradients, in VASP (179 atoms): 2,694 s on 16 vCPUs (AMD EPYC)."]}